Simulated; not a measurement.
{"formula": "C34H32N2S2", "space_group": "P-1", "property": "spin–orbit splittings at the band edges", "method": {"name": "r²SCAN with spin–orbit coupling", "program": "dft", "known_error": "In our tests on 11 semiconductors with no atom heavier than tellurium, r²SCAN's split-off energies were typically 5% under the measured ones (in Carrier and Wei, arXiv:cond-mat/0403409), while its gaps are usually too narrow, and its spin splittings have had only one test against measurement (Sakano et al., arXiv:1205.3005)."}, "notes": ["The bands, and so the gap, were made self-consistent with spin–orbit coupling, with no atom moved.", "The crystal has an inversion, which with time reversal keeps every level twofold, so no band's spins are split.", "Coordinates of k are in the reciprocal axes of the conventional cell."], "caution": "The crystal's structure or ground state is in some doubt; see the notes after the results.", "structure": {"cell": {"a": 7.536, "b": 9.48, "c": 9.648, "alpha": 84.47, "beta": 75.62, "gamma": 81.89}, "sites": [["C", "2i", 0.0258, 0.3558, 0.0503], ["C", "2i", 0.0455, 0.6119, 0.0726], ["C", "2i", 0.0633, 0.2212, 0.1227], ["C", "2i", 0.0695, 0.4689, 0.1189], ["C", "2i", 0.0803, 0.1927, 0.7741], ["C", "2i", 0.1317, 0.2296, 0.2407], ["C", "2i", 0.1799, 0.1148, 0.3316], ["C", "2i", 0.2105, 0.2819, 0.6676], ["C", "2i", 0.2216, 0.0107, 0.4063], ["C", "2i", 0.2396, 0.796, 0.0792], ["C", "2i", 0.2511, 0.7513, 0.4538], ["C", "2i", 0.2728, 0.8875, 0.489], ["C", "2i", 0.3048, 0.6307, 0.5336], ["C", "2i", 0.3492, 0.8981, 0.6058], ["C", "2i", 0.3803, 0.6425, 0.6492], ["C", "2i", 0.4023, 0.7766, 0.6845], ["C", "2i", 0.4215, 0.6992, 0.0505], ["H", "2i", 0.0338, 0.1153, 0.718], ["H", "2i", 0.0396, 0.1201, 0.0921], ["H", "2i", 0.153, 0.1307, 0.8507], ["H", "2i", 0.1401, 0.3377, 0.5883], ["H", "2i", 0.1923, 0.7399, 0.3644], ["H", "2i", 0.2178, 0.852, 0.9781], ["H", "2i", 0.2447, 0.8781, 0.1499], ["H", "2i", 0.256, 0.3612, 0.7216], ["H", "2i", 0.2878, 0.5268, 0.5049], ["H", "2i", 0.3333, 0.2167, 0.611], ["H", "2i", 0.3693, 1.0018, 0.6327], ["H", "2i", 0.4235, 0.5478, 0.7107], ["H", "2i", 0.421, 0.6158, 0.9799], ["H", "2i", 0.4473, 0.6476, 0.1511], ["H", "2i", 0.4637, 0.7867, 0.7726], ["H", "2i", 0.4642, 0.2398, 1.0005], ["N", "2i", 0.0854, 0.7169, 0.1535], ["S", "2i", 0.1546, 0.4061, 0.2677]], "relaxed_in": "r²SCAN+rVV10", "starting_structure": "a measured one from the Crystallography Open Database"}, "values": {"r²SCAN_gap_without_the_coupling_eV": 1.93, "r²SCAN_gap_with_the_coupling_eV": 1.93, "valence_top_at": "zone-boundary point k = (0, 0, 0.5)", "conduction_bottom_at": "zone-boundary point k = (0.5, 0.5, 0)", "valence_spin_splitting_meV": 0, "valence_spin_splitting_coefficient_α_eV_Å": 0, "conduction_spin_splitting_meV": 0, "conduction_spin_splitting_coefficient_α_eV_Å": 0}, "ground_state": {"method": "r²SCAN+rVV10", "program": "dft", "energy_above_hull_meV_per_atom": 207, "magnetic_order": "none"}, "notes_on_the_results": {"notes": ["Without the coupling, neither edge is a threefold level that lies clear of the other bands, so no split-off energy is given.", "The remaining notes are on the crystal's structure and ground state.", "Its volume ends 8% smaller than in the measured structure from which it began. The calculation leaves out thermal and zero-point expansion.", "In our tests on crystals of molecules, so narrow a gap in r²SCAN+rVV10 was typically 25 to 40% narrower than HSE06's, which may itself be too narrow."]}, "run_times": {"this_property": ["r²SCAN single point, 2 runs (70 atoms): 11 s (18 k-points) and 21 s (60 k-points) on 16 vCPUs (Intel Xeon).", "r²SCAN single point with band energies, 2 runs (70 atoms, 18 k-points): 24 s (bands at 95 k-points) and 32 s (bands at 104 k-points) on 16 vCPUs.", "r²SCAN+SOC single point with band energies (70 atoms, 18 k-points, with a search for the band edges over many further k-points): 32 s on 16 vCPUs (Intel Xeon).", "Together these used 32 vCPU-minutes."]}}